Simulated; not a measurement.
{"material": "amorphous SiO₂/largely crystalline HfO₂ with an oxide layer of Ga", "family": "dipole layers between amorphous silica and largely crystalline hafnia", "design": {"dopant": "Ga", "codopant": null, "share": 50}, "added_cations_1e14_per_cm2": {"Ga": 7.26}, "method": "Learned potentials made this structure. NEP89 quenched the two films, and PET-MAD relaxed them, and then, with every mass set to 25 u, melted the middle of the stack at 5000 K, held it at 3200 K for 4.5 ps, cooled it to 1400 K in 9 ps and then to 100 K, and relaxed it. r²SCAN at 500 eV (PAW, Γ point, dipole correction) then relaxed it for up to 12 steps, towards 0.12 eV/Å. Atoms tagged 0 stayed where the potentials put them, and those tagged 2 moved as one body. The undoped stacks' and crystalline oxides' values were calculated beforehand in the DFT code, with the same PAW files. A threshold shift is the vacuum step of a blank, which is the same stack with a layer of HfO₂, less this stack's.", "check_against_measurements": "This method missed its check: for six elements, differences between mean shifts were 0.32 V off, where 0.25 was allowed and predicting no change gives 0.44. That supports a large change's direction, and not its size. The other quantities are unchecked. No measured shift was compared for Ga.", "limits": "There is no silicon channel, gate metal or fixed charge, and the layer was put at the interface by hand. The potentials have no explicit long-range electrostatics. PET-MAD's energies favour large dipoles more than r²SCAN's do, so it probably exaggerates differences between layers. The slab's free faces can set its gap. The melt's height is fixed by an assumed volume for each oxide, which the added thickness mostly repeats.", "note": "This is one small glass. Its step scatters from glass to glass by 0.6 to 1.2 V, depending on the layer, so only the mean of many is a prediction. A state's shares are as the DFT code divides it among the atoms, and another division would give other shares.", "zero_of_the_shifts": "The blank only adds HfO₂ to HfO₂, which should shift nothing, yet its vacuum step lies 0.26 ± 0.05 V from that of the stack with no layer, for an unknown cause. So the zero of these shifts is unsure by about that much, and those from the blank were mostly more negative than the measured ones.", "threshold_shift_of_all_cells_V": {"mean": 0.137, "standard_error": 0.067, "cells": 128, "mean_from_the_stack_with_no_layer": 0.402}, "r2SCAN": {"vacuum_step_hafnia_less_silica_eV": -3.445, "slab_gap_eV": 0.281, "highest_filled_state_shares": {"O": 0.94, "Si": 0.05, "Hf": 0.0, "Ga": 0.02}, "lowest_empty_state_shares": {"O": 0.56, "Si": 0.03, "Hf": 0.11, "Ga": 0.31}, "threshold_shift_V": 1.895, "largest_force_left_eV_per_angstrom": 0.303, "dopants": {"Ga": {"effective_coordination_number": 4.23, "oxygen_bond_angstrom": 1.884, "share_of_its_oxygens_on_Si": 0.41, "share_of_its_oxygens_on_Hf": 0.59}}, "Si_O_Si_bridges": 41, "oxygens_on_one_Si": 14, "O_O_bonds": 0}, "structure_from_the_learned_potentials": {"cell_angstrom": [10.5, 10.5, 29.0], "elements": "O O Si O O O O O O O Si O O O Si Si O O Si Si O O Si Si O O Si O Si Si O Si Si Si Si Si O Si Si O Si O Si O O O O O Si O O O O O O Si O O O O O O O Si O O Si O O O O O Hf O O Hf O O O O O Hf Hf Hf O Hf O O O O Hf O O O Hf O O Hf Hf O O O O O O O Hf O O O Hf Hf Hf O O O O O O O O Hf O O O Hf Hf Hf O Hf O Hf O O Hf O O O O Hf Hf Hf O O O O O O O O Ga O Ga O Ga Ga O Ga Ga O O Ga Ga O", "tags": "01011101001011010000100101111100011100000000010100001111011111011111100021121221221111222221221111221121121221112112212122112112122221121122122111111111111111111111", "positions_angstrom": [[8.918, 8.432, 8.677], [3.484, 10.278, 12.943], [9.775, 1.052, 7.443], [9.076, 9.484, 11.22], [9.721, 7.041, 10.883], [5.092, 1.05, 11.442], [4.837, 8.443, 8.275], [9.699, 6.223, 13.527], [6.283, 1.078, 8.89], [0.777, 1.049, 6.856], [5.886, 7.377, 11.431], [5.702, 6.305, 5.846], [0.674, 0.477, 11.429], [4.924, 6.724, 10.299], [7.134, 6.383, 6.718], [10.125, 10.09, 12.282], [3.78, 4.45, 5.591], [2.109, 9.531, 5.731], [1.842, 8.138, 6.572], [5.511, 2.351, 8.245], [6.002, 6.342, 12.678], [2.535, 3.349, 7.545], [4.111, 5.93, 6.242], [8.578, 3.492, 10.768], [6.579, 3.515, 8.022], [6.783, 5.099, 17.918], [0.342, 1.551, 10.264], [2.26, 3.228, 12.389], [9.728, 6.678, 15.06], [8.753, 8.188, 10.282], [4.159, 5.885, 7.866], [8.142, 3.76, 7.744], [2.794, 3.078, 9.114], [9.536, 1.366, 14.713], [2.141, 4.637, 11.599], [9.745, 5.835, 11.958], [8.94, 2.442, 7.144], [2.239, 0.499, 6.429], [9.228, 8.556, 7.086], [8.087, 7.658, 6.317], [5.133, 6.892, 8.709], [8.111, 5.044, 6.719], [3.501, 2.99, 6.28], [4.367, 2.756, 9.314], [4.866, 2.257, 6.77], [9.281, 0.517, 13.351], [2.849, 6.98, 5.923], [5.29, 3.757, 12.268], [3.508, 9.333, 8.604], [3.264, 0.193, 7.71], [6.653, 6.576, 8.261], [2.259, 8.384, 8.141], [7.265, 7.724, 10.702], [0.597, 5.074, 11.654], [9.95, 2.676, 11.002], [4.389, 10.1, 11.506], [0.204, 7.961, 6.629], [2.543, 4.407, 10.048], [7.352, 2.515, 11.277], [2.923, 5.812, 12.418], [5.293, 8.824, 11.912], [9.912, 0.308, 15.878], [8.663, 4.085, 9.255], [5.957, 2.283, 12.05], [3.513, 9.75, 10.197], [8.516, 4.807, 11.707], [5.797, 4.884, 13.371], [1.77, 1.967, 9.662], [0.09, 2.528, 14.494], [9.102, 10.183, 6.834], [2.8, 1.732, 5.498], [9.939, 0.973, 9.063], [10.413, 7.99, 23.075], [2.277, 4.494, 15.244], [5.46, 2.626, 16.346], [6.913, 2.742, 23.078], [10.343, 7.516, 17.797], [1.666, 4.036, 23.45], [3.413, 1.267, 21.688], [6.935, 0.197, 17.823], [10.412, 9.242, 21.492], [3.413, 2.741, 23.076], [5.017, 1.072, 17.799], [10.388, 8.786, 19.505], [0.568, 8.998, 13.056], [8.547, 6.307, 18.032], [8.663, 1.596, 23.502], [3.413, 6.518, 21.69], [6.914, 6.517, 21.69], [8.662, 9.285, 23.45], [8.664, 5.405, 21.977], [4.806, 10.327, 15.794], [10.414, 6.52, 21.686], [1.662, 1.594, 23.5], [0.212, 8.95, 16.186], [4.705, 5.013, 14.622], [5.281, 2.59, 19.192], [10.451, 3.602, 19.358], [3.413, 7.991, 23.077], [5.163, 1.595, 23.501], [1.803, 2.62, 19.81], [8.594, 7.817, 19.592], [10.413, 1.268, 21.689], [0.827, 6.873, 15.638], [3.409, 7.736, 14.435], [5.164, 6.845, 23.502], [5.206, 6.473, 18.248], [6.912, 9.24, 21.493], [10.412, 3.992, 21.495], [0.2, 2.013, 18.024], [6.933, 9.121, 19.314], [8.943, 0.932, 17.781], [6.914, 7.99, 23.077], [1.643, 10.306, 19.888], [1.729, 5.121, 19.729], [5.159, 4.036, 23.45], [8.66, 4.037, 23.452], [3.489, 5.211, 17.742], [6.913, 1.268, 21.69], [7.096, 4.274, 14.114], [8.666, 6.844, 23.502], [5.163, 0.155, 21.977], [8.667, 5.049, 19.802], [6.856, 7.649, 17.803], [3.413, 3.991, 21.492], [3.422, 3.795, 19.34], [6.912, 3.793, 19.424], [1.662, 0.155, 21.974], [5.106, 5.128, 19.852], [5.163, 5.405, 21.977], [5.162, 9.285, 23.45], [8.662, 0.156, 21.977], [6.913, 3.99, 21.494], [5.118, 7.853, 19.674], [3.397, 9.043, 19.392], [1.661, 9.286, 23.448], [5.143, 10.384, 19.694], [3.226, 2.533, 17.648], [3.413, 9.24, 21.492], [10.413, 2.741, 23.078], [1.537, 6.21, 17.922], [1.662, 5.406, 21.977], [1.662, 6.845, 23.502], [9.224, 8.24, 15.172], [8.693, 10.386, 19.735], [1.771, 7.748, 19.317], [3.22, 0.01, 17.95], [10.485, 4.957, 17.918], [10.429, 9.976, 17.949], [3.196, 2.093, 14.829], [4.404, 0.848, 14.3], [8.802, 5.875, 16.098], [2.249, 9.007, 13.643], [6.0, 1.676, 13.66], [3.741, 3.504, 16.02], [3.087, 5.889, 14.218], [1.997, 9.597, 15.448], [3.656, 8.896, 15.985], [1.745, 3.024, 14.079], [8.463, 2.618, 18.898], [8.263, 1.936, 15.643], [1.814, 1.214, 18.543], [6.782, 2.798, 15.068], [3.712, 7.84, 17.475]]}, "structure_after_r2SCAN": {"cell_angstrom": [10.5, 10.5, 29.0], "elements": "O O Si O O O O O O O Si O O O Si Si O O Si Si O O Si Si O O Si O Si Si O Si Si Si Si Si O Si Si O Si O Si O O O O O Si O O O O O O Si O O O O O O O Si O O Si O O O O O Hf O O Hf O O O O O Hf Hf Hf O Hf O O O O Hf O O O Hf O O Hf Hf O O O O O O O Hf O O O Hf Hf Hf O O O O O O O O Hf O O O Hf Hf Hf O Hf O Hf O O Hf O O O O Hf Hf Hf O O O O O O O O Ga O Ga O Ga Ga O Ga Ga O O Ga Ga O", "tags": "01011101001011010000100101111100011100000000010100001111011111011111100021121221221111222221221111221121121221112112212122112112122221121122122111111111111111111111", "positions_angstrom": [[8.918, 8.432, 8.677], [3.611, 10.321, 12.837], [9.775, 1.052, 7.443], [9.255, 9.25, 11.281], [9.852, 6.831, 10.548], [5.134, 1.1, 11.374], [4.837, 8.443, 8.275], [9.407, 6.584, 13.146], [6.283, 1.078, 8.89], [0.777, 1.049, 6.856], [5.973, 7.386, 11.398], [5.702, 6.305, 5.846], [0.753, 0.382, 11.354], [4.975, 6.732, 10.305], [7.134, 6.383, 6.718], [10.216, 10.056, 12.262], [3.78, 4.45, 5.591], [2.109, 9.531, 5.731], [1.842, 8.138, 6.572], [5.511, 2.351, 8.245], [6.045, 6.386, 12.678], [2.535, 3.349, 7.545], [4.111, 5.93, 6.242], [8.684, 3.414, 10.712], [6.579, 3.515, 8.022], [7.23, 4.841, 17.543], [0.413, 1.498, 10.222], [2.46, 3.318, 12.437], [9.784, 6.678, 14.691], [8.852, 8.064, 10.231], [4.159, 5.885, 7.866], [8.142, 3.76, 7.744], [2.794, 3.078, 9.114], [9.732, 1.376, 14.547], [2.186, 4.672, 11.596], [9.757, 5.802, 11.784], [8.94, 2.442, 7.144], [2.239, 0.499, 6.429], [9.228, 8.556, 7.086], [8.087, 7.658, 6.317], [5.133, 6.892, 8.709], [8.111, 5.044, 6.719], [3.501, 2.99, 6.28], [4.367, 2.756, 9.314], [4.866, 2.257, 6.77], [9.339, 0.576, 13.196], [2.849, 6.98, 5.923], [5.486, 3.788, 12.108], [3.508, 9.333, 8.604], [3.264, 0.193, 7.71], [6.653, 6.576, 8.261], [2.259, 8.384, 8.141], [7.402, 7.593, 10.739], [0.653, 5.061, 11.924], [10.103, 2.68, 10.966], [4.502, 10.129, 11.39], [0.204, 7.961, 6.629], [2.438, 4.402, 10.03], [7.521, 2.393, 11.212], [3.008, 5.887, 12.308], [5.444, 8.881, 11.798], [10.224, 0.255, 15.603], [8.663, 4.085, 9.255], [6.089, 2.284, 11.899], [3.51, 9.729, 10.196], [8.581, 4.709, 11.667], [5.92, 4.882, 13.256], [1.843, 1.904, 9.652], [0.261, 2.561, 14.359], [9.102, 10.183, 6.834], [2.8, 1.732, 5.498], [9.939, 0.973, 9.063], [10.853, 7.714, 22.695], [2.395, 4.653, 15.378], [5.775, 2.554, 16.177], [7.352, 2.466, 22.698], [10.873, 7.086, 17.409], [2.106, 3.759, 23.07], [3.853, 0.99, 21.308], [7.324, -0.074, 17.472], [10.851, 8.965, 21.112], [3.853, 2.464, 22.696], [5.435, 0.846, 17.463], [10.98, 8.402, 19.104], [0.672, 9.174, 13.299], [8.98, 6.072, 17.653], [9.103, 1.32, 23.122], [3.853, 6.241, 21.31], [7.354, 6.24, 21.31], [9.101, 9.009, 23.07], [9.103, 5.128, 21.597], [5.132, 10.348, 15.5], [10.854, 6.243, 21.306], [2.102, 1.318, 23.12], [0.462, 8.855, 15.721], [4.76, 4.924, 14.47], [5.718, 2.34, 18.907], [10.88, 3.281, 19.012], [3.853, 7.715, 22.697], [5.602, 1.318, 23.121], [2.22, 2.33, 19.565], [9.109, 7.585, 19.193], [10.852, 0.992, 21.309], [0.955, 6.912, 14.904], [3.687, 7.73, 14.22], [5.603, 6.568, 23.122], [5.688, 6.239, 17.878], [7.352, 8.964, 21.113], [10.852, 3.716, 21.115], [0.62, 1.637, 17.794], [7.396, 8.872, 18.96], [9.3, 0.673, 17.527], [7.354, 7.713, 22.697], [2.052, 9.981, 19.501], [2.133, 4.817, 19.254], [5.599, 3.759, 23.07], [9.099, 3.76, 23.072], [4.047, 4.866, 17.367], [7.353, 0.991, 21.31], [7.211, 4.344, 14.055], [9.105, 6.568, 23.122], [5.603, -0.122, 21.597], [9.118, 4.813, 19.433], [7.328, 7.39, 17.469], [3.852, 3.715, 21.112], [3.866, 3.496, 19.029], [7.335, 3.557, 19.05], [2.102, -0.121, 21.594], [5.552, 4.877, 19.5], [5.602, 5.129, 21.597], [5.602, 9.009, 23.07], [9.101, -0.12, 21.597], [7.352, 3.714, 21.114], [5.599, 7.566, 19.358], [3.882, 8.716, 19.02], [2.101, 9.009, 23.068], [5.599, 10.118, 19.366], [3.586, 2.231, 17.431], [3.853, 8.963, 21.112], [10.853, 2.464, 22.698], [1.888, 5.713, 17.351], [2.102, 5.129, 21.597], [2.102, 6.568, 23.122], [9.218, 8.135, 15.216], [9.043, 10.182, 19.428], [2.318, 7.421, 18.835], [3.692, -0.281, 17.646], [10.883, 4.494, 17.451], [10.669, 9.588, 17.586], [3.417, 2.216, 14.744], [4.562, 0.933, 14.11], [9.196, 5.607, 15.732], [2.477, 8.999, 13.52], [6.18, 1.722, 13.512], [4.141, 3.576, 15.87], [3.164, 5.94, 14.098], [2.362, 9.544, 15.347], [4.051, 8.862, 15.747], [1.913, 3.13, 14.116], [8.891, 2.372, 18.61], [8.496, 1.886, 15.512], [2.289, 0.952, 18.242], [7.053, 2.776, 14.881], [4.358, 7.654, 17.087]]}, "run_times": ["melt and quench of 2 cells with the learned potential PET-MAD, 64 runs (164 atoms): 2,658 to 6,344 s each on 4 vCPUs (AMD EPYC, Intel Xeon).", "r²SCAN relaxation, 128 runs (164 atoms): 89 to 1,094 s each on 16 vCPUs (AMD EPYC, Intel Xeon).", "HSE06 single point, 4 runs (164 atoms): 358 to 728 s each on 16 vCPUs (AMD EPYC, Intel Xeon)."]}